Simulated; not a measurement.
{"formula": "AuGaS2", "space_group": "Cc", "property": "point defect", "of": {"defect": "S vacancy", "site": ["S", "4a", 0.2568, 0.1706, 0.7707]}, "method": {"name": "r²SCAN supercell at one k-point, searched from several starting structures in PBEsol, corrected for its size, and set against HSE06's band edges", "program": "VASP 6.6.1, with our DFT code for the band edges and the permittivity, and pydefect 0.10.1 for the correction", "known_error": "Seven anion vacancies' levels were 0.6 eV from measured ones on average; formation energies were 0.5 eV off for Schottky and Frenkel pairs, nearly all in halides, and a like calculation of neutral oxygen vacancies was 0.8 eV off."}, "notes": ["The remaining notes are on the crystal's structure and ground state.", "The gap in r²SCAN is typically 20 to 30% too narrow, by our tests.", "With spin–orbit coupling a gap in r²SCAN is usually too narrow, so it needn't be nearer the real one than the gap without."], "caution": "Some of these results are doubtful; see the notes after them.", "structure": {"cell": {"a": 8.648, "b": 8.611, "c": 6.265, "beta": 131.18}, "sites": [["Au", "4a", 0, 0.0125, 0], ["Ga", "4a", 0.0865, 0.3797, 0.4597], ["S", "4a", 0.1691, 0.38, 0.1793], ["S", "4a", 0.2568, 0.1706, 0.7707]], "relaxed_in": "r²SCAN", "starting_structure": "a calculated one from the Alexandria database"}, "values": {"host_band_gap_eV": 2.15, "stable_charges": [0, -1], "further_charges_may_be_stable": true, "transition_levels": [{"charges": "0/-1", "above_valence_band_eV": 1.48, "below_conduction_band_eV": 0.66}], "formation_energy_with_fermi_level_at_valence_band_top_eV": {"+2": 1.62, "0": 1.44, "-1": 2.92, "-2": 5.09, "-3": 7.66}, "formation_energy_with_fermi_level_in_mid_gap_eV": 1.44, "growth_for_these_energies": {"favours_the_defect": "most", "chemical_potentials_from_elements_at_0_K_eV": {"S": -0.34}, "in_equilibrium_with": ["the phases into which the crystal would decompose, in its place", "elemental Au", "solid Au₂S from the Materials Project"]}, "opposite_growth": {"chemical_potentials_from_elements_at_0_K_eV": {"S": -0.17}, "in_equilibrium_with": ["the phases into which the crystal would decompose, in its place", "solid Au₂S from the Materials Project", "solid AuS from our own calculations"], "adds_to_formation_energy_eV": 0.17}, "unpaired_electrons": {"0": 0, "-1": 1}, "capture_of_a_carrier": {"charge_before": -1, "captures": "hole", "zero_phonon_line_eV": 1.48, "relaxation_energy_eV": 0.37, "mean_phonon_energy_meV": 26, "huang_rhys_factor": 14.5, "classical_barrier_to_nonradiative_capture_eV": 0.83, "emission_peak_if_radiative_eV": 1.11, "emission_width_at_300_K_eV": 0.34}}, "ground_state": {"method": "r²SCAN", "program": "our DFT code", "energy_above_hull_meV_per_atom": 34, "magnetic_order": "none"}, "notes_on_the_results": {"notes": ["Charges from +2 to −4 were calculated, in a supercell of 48 atoms whose images lie 10.6 Å apart. There, at one mean-value k-point, away from Γ, VASP relaxed 22 defect structures with PBEsol, and then, with r²SCAN, the best at each charge that the defect held. A relaxation stops, often at its first step in the second functional, once it is predicted to gain under 4 meV more in the first or 8 meV in the second, and that gain is counted. One that runs out of steps may have up to 50 meV left. The size correction (after Kumagai and Oba) uses a static permittivity of 8.5 to 10.8 by axis. Of two sites it is on the one that is lowest at a charge of +2, by 0.26 eV in PBEsol. Its other charges were started only there, and on another site its levels may differ.", "Aligned by the mean electrostatic potential, HSE06's valence-band top lies 0.33 eV below r²SCAN's, and its conduction-band bottom 0.09 eV above r²SCAN's, whose gap is 1.72 eV with the supercell's settings. These values leave out spin–orbit coupling, which narrows the ground state's gap by 0.15 eV. Unless it is said below, a deep level stays put while those edges move, so its depth changes by that edge's shift.", "No positive state was found to be stable in the gap (though the crossing (+2/0) lies only 0.09 eV inside the valence band).", "At a charge of 0, one Au atom nearby moves 1.7 Å, into the empty site, and then has 2 Ga at 2.49 Å. At a charge of −1, with one unpaired electron and 66% of the atoms' spin on one Au, two Ga and one S, one Au atom nearby moves 1.8 Å, into the empty site, and then has 2 Ga at 2.45 Å.", "At a charge of −2 it or the atoms near it can rearrange, but the best such structure that was found misses being stable by 0.03 eV where it comes nearest: one Au atom nearby moves 1.1 Å towards the site, and then has 2 Ga at 2.46 to 2.58 Å, 1 S at 2.68 Å and 1 Au at 3.13 Å.", "These energies put the crystal 34 meV per atom above its competing phases of other formulas, so it is taken as level with them, which narrows the chemical potentials' range or fixes them.", "At a charge of −1 the defect can capture a hole from the valence-band top, which frees 1.48 eV. The atoms then move, by 5.5 amu^½ Å in mass-weighted distance, and give 0.37 eV to phonons, so the emission peaks at 1.11 eV. Of that relaxation, 0.07 eV is the correction for the cell's size, mostly for the ions' polarisation beyond it. The motion and its forces are only those within the cell. By the forces that set off that motion, the phonons' mean energy is 26 meV, and so the Huang–Rhys factor is 14. That makes the band 0.23 eV wide at half its height in the cold, and 0.34 eV at 300 K. The two states' parabolas cross 0.83 eV up, which is the classical barrier to capture without light. Any error in HSE06's gap passes into these energies. Stiff modes rule the phonons' mean energy, so the Huang–Rhys factor is a lower bound. In our tests in GaN, this method's emission peaks were 0.15 to 0.9 eV too low.", "At a charge of 0 at least one starting structure didn't settle, or rearranged the whole cell, and is left out.", "A separate search, for the crystal's doping limits, found this defect lower, with a formation energy at the valence-band top of 4.84 eV at a charge of −2, though perhaps on another site. So a stable charge or a level may be missing or wrong here.", "With the Fermi level at the valence-band top, the formation energy is 2.58 eV at a charge of +1 and 10.51 eV at −4. By these runs those charges are never stable, and in a larger cell the defect may not keep them.", "The size correction reaches 2.1 eV, so the energy at a charge of −3 is less sure. Only the nearest neighbours are listed, so longer bonds may be left out.", "The remaining notes are on the crystal's structure and ground state.", "Learned potentials relaxed some other structures of this formula and put them higher, and DFT didn't calculate them, so one may still be lower."]}, "run_times": {"this_property": ["Our DFT code, r²SCAN single point (8 atoms, 60 k-points): 22 s on 4 vCPUs (Intel Xeon).", "Our DFT code, HSE06 single point with band energies (8 atoms, 60 k-points, bands at 4 k-points): 75 s on 16 vCPUs (Intel Xeon).", "Our DFT code, r²SCAN single point with band energies (8 atoms, 5×5×5 k-mesh, bands at 4 k-points): 6 s on 4 vCPUs (AMD EPYC).", "Our DFT code, r²SCAN DFPT Γ-point phonons, permittivity and Born charges with their ground state (8 atoms, 100 k-points, further k-points of its own for the field's response): 90 s on 16 vCPUs (Intel Xeon).", "pydefect, finite-size charge corrections, 25 runs: 2 to 3 s each on 4 vCPUs, summing to 61 s.", "Its runs, timed or not, include those on the perfect crystal, and any on an element, but not those behind its hull of competing phases."]}}